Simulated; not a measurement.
{"formula": "Fe", "space_group": "P6_3/mmc", "property": "a calculation that gave no result", "of": {"calculation": "a search for hops corrected by DFT", "settings": {"ion": "Fe", "by": "interstitial", "directions": 1}}, "method": {"name": "a search for hops corrected by DFT, for the crystal as relaxed in r²SCAN", "program": "UPET 0.3.1, and the DFT code"}, "notes": ["The remaining notes are on the crystal's structure and ground state.", "r²SCAN can give a metal moments that are too large, or that the real one lacks, and can choose the wrong order."], "caution": "The crystal's structure or ground state is in some doubt; see the notes after the results.", "structure": {"cell": {"a": 2.531, "c": 4.39}, "sites": [["Fe", "2c", "1/3", "2/3", 0.25]], "relaxed_in": "r²SCAN", "starting_structure": "a calculated one from the Materials Project"}, "ground_state": {"method": "r²SCAN", "program": "dft", "energy_above_hull_meV_per_atom": 168, "magnetic_order": "ferromagnetic"}, "notes_on_the_results": {"notes": ["No barrier is given for interstitial Fe, since DFT didn't settle the interstitial in 10 steps from the learned potential's structure. The search ran in the learned potential PET-OMat, in a supercell of 48 atoms that repeats every 8.8 Å, with the crystal's lattice held. The interstitial is neutral, since the crystal is a metal. As the potential relaxes it in this supercell, without DFT, the interstitial can rest in several forms. Form A is a pair of Fe atoms 2.08 Å apart that share one Fe site. Form B, which is 0.33 eV higher, is at (0.01, 0.05, 0.00), with 6 Fe at 2.19 to 2.28 Å. In r²SCAN, form A is the lowest, and form B is 0.42 eV higher. Energies are counted from the interstitial's lowest form, and the potential's values, in the same supercell, are in brackets. Those values, all of the potential's other figures below and the lengths of the hops come from structures that the potential relaxed and DFT didn't. The interstitial's hop calculated in r²SCAN is one from form A to form A, in which 3 atoms move together, by 1.49, 0.80 and 0.80 Å, with its saddle at 1.43 eV (0.21). DFT's steps broke off before they had settled the form that is 0.42 eV higher and the saddle at 1.43 eV, so each of those energies is only the last step's, and is no result. The potential's own energies, on structures that it relaxed and DFT didn't, give 0.21 eV in this supercell. Taken as they stand, DFT's give a path in all three directions at 1.43 eV. That figure comes from a run that broke down, so it is no result. For such a defect a potential can be much farther from DFT than for a simple ion in a salt. In the supercell the potential has 0.21 eV for the saddle that limits its own easiest path, and on the same structures, with no atom moved, a second potential, MACE-MPA-0, has 0.35 eV.", "The remaining notes are on the crystal's structure and ground state.", "Another structure of this formula, a measured one (COD 9006587) in space group Im-3m, lies 168 meV per atom below the crystal."]}, "run_times": {"this_calculation": ["The learned potential PET-OMat, relaxations and nudged elastic bands for an interstitial's hops, then single points of the smaller cell in MACE-MPA-0 (49 atoms, at least 2 paths, minima and saddles relaxed again with 289 atoms): 2.5 min on 16 vCPUs (AMD EPYC).", "The learned potential PET-OMat, finite-difference Hessian to precondition DFT's steps, 3 runs (49 atoms): 31 to 33 s each on 4 vCPUs (AMD EPYC), summing to 95 s.", "r²SCAN single point, 28 runs (49 atoms, 5×5×5 k-mesh, spin-polarised): 75 s to 11 min each on 16 vCPUs, summing to 2.6 h.", "Together these used 43 vCPU-hours."]}}